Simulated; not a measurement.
{"series": "Wet etching of Si(CF₃)(OH)₂–OSiH₃, with 3 further water molecules", "what_changes": "the etchant", "about": "These values are gathered from the members' own records, and the series may have further members that aren't given here. A pair of members is compared in the methods that have both. The methods disagree on it if two put it in opposite orders, each by more than any stated margin, and it's otherwise too close to tell if one is within that margin. Signs are counted likewise. A percentage is null where the mean size is within the margin. Agreement between methods doesn't show that they're right.", "quantities": [{"quantity": "the free-energy barrier at 25 °C, in kJ/mol, as the largest rise from the separate reactants, their complex or an intermediate", "methods_and_checks": ["Each cluster is a free molecule, whose name gives the bond that breaks after a dash, or as atoms 1 and 2 of its SMILES, and one step's rate isn't a film's etch rate. The functionals' values are def2-TZVPD single points by PySCF 2.15.1, in SMD water unless another continuum is named, on B3LYP-D4's structures, which a learned potential proposed, and with B3LYP-D4's vibrations. Any CCSD(T) is Psi4 1.11's DLPNO, with MP2's correction to the basis limit and ωB97M-V's solvation. The separate reactants are the cluster alone, and the etchant with its waters, each at 1 mol/L but for water, which is pure. Every method's barrier is along the path whose top is the lowest found by ωB97M-V, though it may start from a minimum beside that path, and every method's highest free energy is on that same path, which needn't be the lowest by the other methods. These calculations missed their check against measurements. ωB97M-V's barriers are 13 kJ/mol (17%) off on average for molecules in water, and order 49 of 53 clearly different pairs rightly, but its differences are about as far off as the measured ones are large. Against films' etch rates it's 27 kJ/mol (30%) off for Si, Ge and their compounds, and 44 (54%) too low for metals' oxides. It orders only 24 of 35 clear pairs of films rightly, and wrongly makes nitride faster than silica in dilute HF, and Ge slower than Si in H₂O₂.", {"for": ["OH⁻", "H₃O⁺ (hydrolysis)", "water, helped by H₃PO₄"], "about": "Water's own path also runs in such a bath, so a barrier above water's doesn't mean that this etchant slows the step."}, {"for": ["H₃O⁺ (hydrolysis)"], "about": "H₃O⁺ has to stay beside the bond, and one of its own few waters attacks, so its barrier is probably higher than in a bath. "}, {"for": ["HF with H₃O⁺"], "about": "The etchant's parts start together, and the cost of bringing them together from a dilute bath is left out."}], "members": [{"member": "water", "note": "Associative.", "ωB97M-V": 42.2, "PBE0-D3(BJ)": 46.3, "r²SCAN-D4": 41.6, "LC-ωPBE-D3(BJ)": 45.5}, {"member": "OH⁻", "note": "Associative.", "ωB97M-V": 48.1, "PBE0-D3(BJ)": 52.4, "r²SCAN-D4": 47.8, "LC-ωPBE-D3(BJ)": 49.1, "ωB97M-V in C-PCM": 43.3}, {"member": "H₃O⁺ (hydrolysis)", "note": "Associative.", "PBE0-D3(BJ)": 85.8, "r²SCAN-D4": 80.0, "LC-ωPBE-D3(BJ)": 87.1, "ωB97M-V in C-PCM": 89.6}, {"member": "HF", "note": "Associative.", "ωB97M-V": 29.2, "PBE0-D3(BJ)": 32.5, "r²SCAN-D4": 24.5, "LC-ωPBE-D3(BJ)": 33.3, "ωB97M-V in C-PCM": 38.5}, {"member": "F⁻", "note": "Associative.", "ωB97M-V": 82.1, "PBE0-D3(BJ)": 69.3, "r²SCAN-D4": 66.8, "LC-ωPBE-D3(BJ)": 81.1, "ωB97M-V in C-PCM": 72.1}, {"member": "HF₂⁻", "note": "Associative. Its record lists a doubt.", "ωB97M-V": 32.1, "PBE0-D3(BJ)": 31.6, "r²SCAN-D4": 30.6, "LC-ωPBE-D3(BJ)": 35.4, "ωB97M-V in C-PCM": 32.2}, {"member": "HF with H₃O⁺", "note": "Associative. Its zero leaves out the coming together of HF and H₃O⁺ from a dilute bath, whose free energy is +21 kJ/mol by ωB97M-V at 1 mol/L, from three waters round each.", "ωB97M-V": 37.5, "PBE0-D3(BJ)": 44.0, "r²SCAN-D4": 37.6, "LC-ωPBE-D3(BJ)": 44.2, "ωB97M-V in C-PCM": 48.2}, {"member": "H₃PO₄", "note": "Associative.", "ωB97M-V": 47.3, "ωB97M-V in C-PCM": 48.9}, {"member": "water, helped by H₃PO₄", "note": "Associative.", "ωB97M-V": 54.1, "PBE0-D3(BJ)": 53.4, "r²SCAN-D4": 44.6, "LC-ωPBE-D3(BJ)": 52.8}]}, {"quantity": "the path's highest free energy above the separate reactants at 25 °C, in kJ/mol", "methods_and_checks": ["Each cluster is a free molecule, whose name gives the bond that breaks after a dash, or as atoms 1 and 2 of its SMILES, and one step's rate isn't a film's etch rate. The functionals' values are def2-TZVPD single points by PySCF 2.15.1, in SMD water unless another continuum is named, on B3LYP-D4's structures, which a learned potential proposed, and with B3LYP-D4's vibrations. Any CCSD(T) is Psi4 1.11's DLPNO, with MP2's correction to the basis limit and ωB97M-V's solvation. The separate reactants are the cluster alone, and the etchant with its waters, each at 1 mol/L but for water, which is pure. Every method's barrier is along the path whose top is the lowest found by ωB97M-V, though it may start from a minimum beside that path, and every method's highest free energy is on that same path, which needn't be the lowest by the other methods. These calculations missed their check against measurements. ωB97M-V's barriers are 13 kJ/mol (17%) off on average for molecules in water, and order 49 of 53 clearly different pairs rightly, but its differences are about as far off as the measured ones are large. Against films' etch rates it's 27 kJ/mol (30%) off for Si, Ge and their compounds, and 44 (54%) too low for metals' oxides. It orders only 24 of 35 clear pairs of films rightly, and wrongly makes nitride faster than silica in dilute HF, and Ge slower than Si in H₂O₂.", {"for": ["OH⁻", "H₃O⁺ (hydrolysis)", "water, helped by H₃PO₄"], "about": "Water's own path also runs in such a bath, so a barrier above water's doesn't mean that this etchant slows the step."}, {"for": ["H₃O⁺ (hydrolysis)"], "about": "H₃O⁺ has to stay beside the bond, and one of its own few waters attacks, so its barrier is probably higher than in a bath. "}, {"for": ["HF with H₃O⁺"], "about": "The etchant's parts start together, and the cost of bringing them together from a dilute bath is left out."}], "members": [{"member": "water", "ωB97M-V": 42.2, "PBE0-D3(BJ)": 46.0, "r²SCAN-D4": 38.8, "LC-ωPBE-D3(BJ)": 45.5}, {"member": "OH⁻", "ωB97M-V": 12.2, "PBE0-D3(BJ)": 17.7, "r²SCAN-D4": 7.7, "LC-ωPBE-D3(BJ)": 21.6, "ωB97M-V in C-PCM": 0.8}, {"member": "H₃O⁺ (hydrolysis)", "PBE0-D3(BJ)": 85.8, "r²SCAN-D4": 80.0, "LC-ωPBE-D3(BJ)": 87.1, "ωB97M-V in C-PCM": 89.6}, {"member": "HF", "ωB97M-V": 29.2, "PBE0-D3(BJ)": 32.5, "r²SCAN-D4": 24.5, "LC-ωPBE-D3(BJ)": 33.3, "ωB97M-V in C-PCM": 38.5}, {"member": "F⁻", "ωB97M-V": 58.2, "PBE0-D3(BJ)": 56.0, "r²SCAN-D4": 42.8, "LC-ωPBE-D3(BJ)": 69.9, "ωB97M-V in C-PCM": 46.2}, {"member": "HF₂⁻", "ωB97M-V": 23.4, "PBE0-D3(BJ)": 29.2, "r²SCAN-D4": 16.2, "LC-ωPBE-D3(BJ)": 35.4, "ωB97M-V in C-PCM": 23.8}, {"member": "HF with H₃O⁺", "ωB97M-V": 37.5, "PBE0-D3(BJ)": 44.0, "r²SCAN-D4": 37.6, "LC-ωPBE-D3(BJ)": 44.2, "ωB97M-V in C-PCM": 48.2}, {"member": "H₃PO₄", "ωB97M-V": 47.3, "ωB97M-V in C-PCM": 48.9}, {"member": "water, helped by H₃PO₄", "ωB97M-V": 54.1, "PBE0-D3(BJ)": 53.4, "r²SCAN-D4": 44.6, "LC-ωPBE-D3(BJ)": 52.8}]}, {"quantity": "the free energy of the whole reaction with the neutral reagent, between separate molecules with no explicit water at 25 °C, in kJ/mol", "methods_and_checks": ["Each cluster is a free molecule, whose name gives the bond that breaks after a dash, or as atoms 1 and 2 of its SMILES, and one step's rate isn't a film's etch rate. The functionals' values are def2-TZVPD single points by PySCF 2.15.1, in SMD water unless another continuum is named, on B3LYP-D4's structures, which a learned potential proposed, and with B3LYP-D4's vibrations. Any CCSD(T) is Psi4 1.11's DLPNO, with MP2's correction to the basis limit and ωB97M-V's solvation. The separate reactants are the cluster alone, and the etchant with its waters, each at 1 mol/L but for water, which is pure.", "Against eight measured equilibria, ωB97M-V's net reactions are 28 kJ/mol (109%) too favourable for the four in which HF replaces a borate's OH, and 6 (47%) off on average for the rest.", {"for": ["HF"], "about": "Against the NBS tables (Wagman et al., J. Phys. Chem. Ref. Data 11, Suppl. 2, 1982), ωB97M-V in SMD hydrates a lone HF 14 kJ/mol (43%) too weakly, and a water 4 kJ/mol (16%) too strongly, which by itself makes the side with HF too high."}], "members": [{"member": "water", "ωB97M-V": 2.9, "PBE0-D3(BJ)": 3.3, "r²SCAN-D4": 2.0, "LC-ωPBE-D3(BJ)": 5.0, "CCSD(T)": 5.6, "ωB97M-V in C-PCM": 3.1}, {"member": "HF", "ωB97M-V": -20.2, "PBE0-D3(BJ)": -18.9, "r²SCAN-D4": -23.5, "LC-ωPBE-D3(BJ)": -17.0, "CCSD(T)": -18.1, "ωB97M-V in C-PCM": -17.0}, {"member": "H₃PO₄", "ωB97M-V": 19.3, "PBE0-D3(BJ)": 19.1, "r²SCAN-D4": 19.7, "LC-ωPBE-D3(BJ)": 18.7, "CCSD(T)": 20.6, "ωB97M-V in C-PCM": 24.0}], "agreement": {"margin": 4.0, "all methods": {"on_each_member's_sign": {"agree": 2, "disagree": 0, "too_close_to_tell": 1}, "on_each_pair's_order": {"agree": 3, "disagree": 0}}, "PBE0-D3(BJ) against ωB97M-V": {"on_each_member's_sign": {"agree": 2, "disagree": 0, "too_close_to_tell": 1}, "on_each_pair's_order": {"agree": 3, "disagree": 0}, "mean_difference": 0.5, "mean_absolute_difference_as_percent_of_the_mean_size": 4.5, "mean_absolute_difference_in_changes_between_members_as_percent_of_their_mean_size": 3.8}, "r²SCAN-D4 against ωB97M-V": {"on_each_member's_sign": {"agree": 2, "disagree": 0, "too_close_to_tell": 1}, "on_each_pair's_order": {"agree": 3, "disagree": 0}, "mean_difference": -1.27, "mean_absolute_difference_as_percent_of_the_mean_size": 10.8, "mean_absolute_difference_in_changes_between_members_as_percent_of_their_mean_size": 9.4}, "LC-ωPBE-D3(BJ) against ωB97M-V": {"on_each_member's_sign": {"agree": 2, "disagree": 0, "too_close_to_tell": 1}, "on_each_pair's_order": {"agree": 3, "disagree": 0}, "mean_difference": 1.57, "mean_absolute_difference_as_percent_of_the_mean_size": 13.9, "mean_absolute_difference_in_changes_between_members_as_percent_of_their_mean_size": 9.6}, "CCSD(T) against ωB97M-V": {"on_each_member's_sign": {"agree": 2, "disagree": 0, "too_close_to_tell": 1}, "on_each_pair's_order": {"agree": 3, "disagree": 0}, "mean_difference": 2.03, "mean_absolute_difference_as_percent_of_the_mean_size": 14.4, "mean_absolute_difference_in_changes_between_members_as_percent_of_their_mean_size": 3.5}, "ωB97M-V in C-PCM against ωB97M-V": {"on_each_member's_sign": {"agree": 2, "disagree": 0, "too_close_to_tell": 1}, "on_each_pair's_order": {"agree": 3, "disagree": 0}, "mean_difference": 2.7, "mean_absolute_difference_as_percent_of_the_mean_size": 19.1, "mean_absolute_difference_in_changes_between_members_as_percent_of_their_mean_size": 11.4}}}]}